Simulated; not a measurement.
{"formula": "ZrMn2Ni9", "space_group": "P4/mmm", "property": "Bader charges", "method": {"name": "r²SCAN, with Bader's analysis of the density", "program": "our DFT code", "known_error": "In our tests on over 100 crystals, our DFT code's and VASP's mean charges of an element differed by 0.01 e in the median, and by about 0.3 e at most, in perchlorates, where our DFT code's match a calculation with all the electrons."}, "notes": ["Sites are numbered by element in the order of the structure's list, and are given only where an element's atoms differ by 0.05 e or more.", "A Bader charge is not an oxidation state: in a salt it's usually smaller, and in an alloy it also counts how the atoms share the space.", "Our own script averages the atoms' charges, and gives any maximum of the density on a bond between two like atoms of a non-metal or metalloid to those atoms.", "Electrons between the atoms, as in an electride, count as an atom's unless the density has a maximum there.", "The remaining notes are on the crystal's structure and ground state.", "r²SCAN can give a metal moments that are too large, or that the real one lacks, and can choose the wrong order."], "values": {"mean_charges_e": {"Zr": 1.56, "Mn": 0.69, "Ni": -0.33}, "charges_of_unlike_sites_e": {"Ni1": -0.56, "Ni2": -0.23, "Ni3": -0.21, "Ni4": -0.37}, "mean_basin_volumes_Å3": {"Zr": 11.8, "Mn": 10.2, "Ni": 12.1}}, "structure": {"cell": {"a": 3.622, "c": 10.771}, "sites": [["Zr", "1a", 0, 0, 0], ["Mn", "2g", 0, 0, 0.3406], ["Ni", "1c", 0.5, 0.5, 0], ["Ni", "2e", 0, 0.5, 0.5], ["Ni", "2h", 0.5, 0.5, 0.3375], ["Ni", "4i", 0, 0.5, 0.1776]], "relaxed_in": "r²SCAN", "starting_structure": "a calculated one from the Alexandria database"}, "ground_state": {"method": "r²SCAN", "program": "our DFT code", "energy_above_hull_meV_per_atom": 37, "magnetic_order": "ferromagnetic"}, "run_times": {"this_property": ["Our DFT code, r²SCAN single point with Bader charges (12 atoms, 784 k-points, spin-polarised): 92 s on 16 vCPUs (Intel Xeon)."]}}